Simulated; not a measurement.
{"formula": "Mg2P2Se6", "space_group": "R-3", "property": "relaxed structure and formation energy", "method": {"name": "r²SCAN+rVV10", "program": "dft", "known_error": "On layered crystals in our tests, it missed measured formation enthalpies by 0.08 eV per atom and volumes by 1.9% on average. Its competing phases and elements may have used any of our builds. Put on one zero, their energies agreed within 0.13 meV per atom in nine of ten, but about one magnetic run in fifty ended in another state."}, "notes": ["A learned potential took the relaxation's first steps, and DFT finished it. No distortion of lower symmetry was looked for, except any that an order of spins or orbitals brings, so the crystal may be unstable against one.", "The hull is built from a list of measured and predicted phases of these elements, in the same method. Most of those were relaxed by a learned potential and then loosely by DFT, which in a few left the potential's cell as it was.", "The formation energy is relative to hcp Mg, black P (measured enthalpies usually start from red P or else from white P, which lies higher) and trigonal Se.", "The gap in r²SCAN+rVV10 is typically 20 to 30% too narrow, by our tests."], "caution": "Some of these results are doubtful; see the notes after them.", "values": {"formation_energy_eV_per_atom": -0.729, "energy_above_hull_meV_per_atom": 0, "cohesive_energy_eV_per_atom": 3.42, "band_gap_eV": 2.44, "gap_is_direct": true, "least_direct_gap_eV": 2.44, "density_g_per_cm3": 4.06, "volume_Å3_per_atom": 23.88, "magnetic_order": "none", "dimensions_of_bonding": 2, "is_polar": false, "nearest_neighbours_Å": {"P–Se": 2.19, "Mg–Se": 2.74}, "neighbours": {"Mg": "6 Se at 2.74 Å [MgSe₆ octahedron, angles 84 to 95°]", "P": "3 Se at 2.19 Å and 1 P at 2.22 Å", "Se": "1 P at 2.19 Å and 2 Mg at 2.74 Å"}, "shortest_distances_of_other_pairs_Å": {"Mg–Mg": 3.69}, "lowest_mixture_of_other_formulas": [{"formula": "MgSe2", "space_group": "Pa-3", "share_of_atoms": 0.6, "formation_energy_eV_per_atom": -1.004, "structure_is_from": "the Materials Project"}, {"formula": "PSe", "space_group": "P2_1/c", "share_of_atoms": 0.4, "formation_energy_eV_per_atom": -0.082, "structure_is_from": "the Materials Project"}], "energy_above_that_mixture_meV_per_atom": -94}, "measured": ["Measured at an unlisted temperature: a = 6.404 Å and c = 20.194 Å (Zeitschrift für anorganische und allgemeine Chemie 630, 51, 2004; COD 1536197). The relaxed volume is 0.1% smaller. In the measured cell, the relaxed fractional coordinates put every atom within 0.01 Å of its measured place.", "Measured: volume 23.91 Å³/atom (diffraction)."], "structure": {"cell": {"a": 6.394, "c": 20.234}, "sites": [["Mg", "6c", 0, 0, 0.1678], ["P", "6c", 0, 0, 0.4451], ["Se", "18f", 0.0016, 0.3384, 0.2514]], "relaxed_in": "r²SCAN+rVV10", "before_relaxation": {"source": "a measured one from the Crystallography Open Database", "space_group": "R-3", "cell": {"a": 6.404, "c": 20.194}, "sites": [["Mg", "6c", 0, 0, 0.1679], ["P", "6c", 0, 0, 0.4452], ["Se", "18f", 0.0022, 0.3396, 0.2516]]}}, "notes_on_the_results": {"notes": ["Through its 6 Se, Mg shares edges with 3 Mg, and corners with 6 P. Through its 3 Se, P shares corners with 6 Mg.", "The strongest bonds, judged by their lengths, form layers, and the shortest contact between those is Se–Se at 3.94 Å.", "Another structure of this formula, one built by analogy with a form of MgPS₃, in space group C2/m, lies 1 meV per atom above the crystal, which counts as a tie, and has nearly the same volume.", "The relaxed crystal is itself among the listed phases, one from the Materials Project, and the Materials Project or the COD lists a sample in its space group.", "No moments survive from a start with parallel spins.", "The band gap is direct, at a point near k = (0.66, −0.33, 0.53). The valence bands are as high at a point near k = (0.67, −0.34, 0.15), to within 0.01 eV. Here k is in the reciprocal axes of the conventional cell."]}, "run_times": {"relaxation_and_ground_state": ["r²SCAN+rVV10 single point (10 atoms, 50 k-points, spin-polarised): 15 s on 4 vCPUs (Intel Xeon Platinum 8488C).", "r²SCAN+rVV10 relaxation, 2 runs (10 atoms): 11 s (196 k-points, 2 steps) and 24 s (50 k-points, 7 steps) on 4 vCPUs.", "r²SCAN+rVV10 single point with band energies, 3 runs (10 atoms, 50 k-points): from 8 s (bands at 45 k-points) to 35 s (bands at 31 k-points) on 4 vCPUs, summing to 54 s.", "Together these used 6.9 vCPU-minutes."]}}